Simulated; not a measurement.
{"formula": "PtAs2", "space_group": "Pa-3", "property": "infrared spectrum", "method": {"name": "r²SCAN, from the harmonic vibrations at Γ and the Born charges", "program": "dft", "known_error": "In our tests of r²SCAN on 200 measured infrared and Raman lines of 41 crystals, half of the frequencies were within 1.6% and nine in ten within 7%, soft ones worst, but no intensity was compared with a measurement."}, "notes": ["By symmetry, the optical modes are Ag + Eg + 3Tg, seen in Raman spectra alone; 5Tu, seen in infrared spectra alone; and 2Au + 2Eu, seen in neither.", "The lines are at their harmonic, transverse frequencies. Stability away from Γ wasn't calculated. Intensities are areas, averaged over directions and for a mole of the formula as it's written. A relative one has the largest as 100, and is null where symmetry forbids the line. Only the main shares of the kinetic energy are given. A line with no motion named may still stretch bonds.", "The values leave out spin–orbit coupling."], "caution": "The crystal's structure or ground state is in some doubt; see the notes after the results.", "values": {"infrared_active_lines": 5, "strongest_line_cm-1": 246, "its_intensity_km_per_mol": 205, "total_intensity_km_per_mol": 502, "highest_polar_longitudinal_frequency_cm-1": 253, "lines": [{"frequency_cm-1": 107, "symmetry": "Au", "relative_intensity": null, "raman_active": false, "kinetic_energy": "Pt 57%, As 43%"}, {"frequency_cm-1": 110, "symmetry": "Tu", "relative_intensity": 9, "raman_active": false, "kinetic_energy": "Pt 65%, As 35%"}, {"frequency_cm-1": 119, "symmetry": "Eu", "relative_intensity": null, "raman_active": false, "kinetic_energy": "Pt 76%, As 24%"}, {"frequency_cm-1": 151, "symmetry": "Tu", "relative_intensity": 4, "raman_active": false, "kinetic_energy": "Pt 98%"}, {"frequency_cm-1": 174, "symmetry": "Au", "relative_intensity": null, "raman_active": false, "kinetic_energy": "As 57%, Pt 43%"}, {"frequency_cm-1": 181, "symmetry": "Tu", "relative_intensity": 80, "raman_active": false, "kinetic_energy": "As 70%, Pt 30%"}, {"frequency_cm-1": 206, "symmetry": "Eg", "relative_intensity": null, "raman_active": true, "kinetic_energy": "As 100%", "motion": "stretches Pt–As"}, {"frequency_cm-1": 216, "symmetry": "Tg", "relative_intensity": null, "raman_active": true, "kinetic_energy": "As 100%", "motion": "stretches Pt–As"}, {"frequency_cm-1": 234, "symmetry": "Tu", "relative_intensity": 52, "raman_active": false, "kinetic_energy": "As 76%, Pt 24%", "motion": "stretches Pt–As"}, {"frequency_cm-1": 240, "symmetry": "Eu", "relative_intensity": null, "raman_active": false, "kinetic_energy": "As 76%, Pt 24%", "motion": "stretches Pt–As"}, {"frequency_cm-1": 246, "symmetry": "Tu", "relative_intensity": 100, "raman_active": false, "kinetic_energy": "As 74%, Pt 26%", "motion": "stretches Pt–As"}, {"frequency_cm-1": 255, "symmetry": "Tg", "relative_intensity": null, "raman_active": true, "kinetic_energy": "As 100%", "motion": "stretches Pt–As"}, {"frequency_cm-1": 272, "symmetry": "Ag", "relative_intensity": null, "raman_active": true, "kinetic_energy": "As 100%", "motion": "stretches As–As"}, {"frequency_cm-1": 288, "symmetry": "Tg", "relative_intensity": null, "raman_active": true, "kinetic_energy": "As 100%", "motion": "stretches As–As"}]}, "structure": {"cell": {"a": 6.009}, "sites": [["Pt", "4a", 0, 0, 0], ["As", "8c", 0.384, 0.384, 0.384]], "relaxed_in": "r²SCAN", "starting_structure": "a measured one from the Crystallography Open Database"}, "ground_state": {"method": "r²SCAN", "program": "dft", "energy_above_hull_meV_per_atom": 0, "magnetic_order": "none"}, "notes_on_the_results": {"notes": ["The Born charges, as means over directions and each element's atoms, are −3.70 for Pt and 1.85 for As. A flat surface's strongest phonon polariton, at which the permittivity is −1, lies at 253 cm⁻¹.", "The remaining notes are on the crystal's structure and ground state.", "In r²SCAN, a gap as narrow as this crystal's is often half the real one, or less."]}, "run_times": {"this_property": ["r²SCAN DFPT Γ-point phonons, permittivity and Born charges with their ground state (12 atoms, 5×5×5 k-mesh, 5×5×5 k-mesh for the density and further k-points of its own for the field's response): 61 s on 16 vCPUs (Intel Xeon)."]}}